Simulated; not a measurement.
{"subject": "Segregation of Cl in place of Si to the (103)[010] symmetric tilt boundary of MoSi2 (C11b)", "series": ["Guests in place of Si at the (103)[010] symmetric tilt boundary of MoSi2 (C11b), in which the guest changes", "Cl in place of Si at the grain boundaries of MoSi2 (C11b), in which the boundary changes"], "method": "Plane-wave PAW r²SCAN, at a cutoff of 450 eV, with no spin–orbit coupling, zero-point energy or entropy. The periodic cell has 180 sites and one guest for every 0.99 nm² of the boundary, 10.1 Å from its images. Its size is fixed, and its second boundary, whose atoms are held, is 12.1 Å away. The learned potential PET-MAD proposed forms at the boundary from 36 starts. r²SCAN relaxed 4 of those forms, mostly the likeliest to be lowest. The perfect crystal, in a cell of 81 sites, was searched likewise. Throughout, the perfect crystal included, the guest replaces one Si atom. It may prefer another sort of site, which isn't compared here. A guest beside a vacancy wasn't tried, and a large one may lie lower there. Relaxations ran to 0.015 eV/Å, looser than the program's default, on 4 k-points with a Gaussian smearing of 0.25 eV. Each energy is a single point on 24 k-points, at a smearing of 0.15 eV, with a search for lower electronic states, extrapolated to no smearing. In those the program solves a few k-points and interpolates to the rest, which isn't its default, and the search's trials take a coarser mesh. The other cells' meshes are about as dense. The other methods are such single points on r²SCAN's lowest structures, scaled to their own volume of MoSi2: PBEsol (390 eV, lengths × 0.9978) and RPBE (390 eV, lengths × 1.0101). Neighbours are an element's atoms up to 1.25 times as far as its nearest. A segregation energy is a form's energy less that of the guest's lowest form in the perfect crystal, so a negative one means that the boundary binds it. The perfect crystal's lowest form was also relaxed in r²SCAN in a cell of 432 sites. That changes its lowest energy by +0.02 eV in r²SCAN, +0.01 eV in PBEsol and +0.02 eV in RPBE, and the segregation energies count from there. Whether the guest would dissolve or precipitate isn't tested.", "known_errors": "In our tests on 6 cases in conducting compounds, twice the area moved the lowest segregation energy by 0.03 eV on average (3% of the mean size, and at most 0.05 eV), and the change in the work of separation by 0.02 eV on average (2% of the mean size, and at most 0.03 eV). Harder searches on other potentials found a form over 0.05 eV lower, in the bulk or at the boundary, in 1 of 20 random cases, and on the faces in 1 of 20. The wider cells were of NiAl, RuAl and TiN, the searches were in those, ZrN and TaN, and neither had a silicide or an antisite. In MoSi2 and WSi2 a defect's energy can converge slowly with the cell's size. So a weak binding's sign may differ at a lower coverage. ", "lab_check": "Too few measurements could be compared to pass or fail our segregation energies in conducting compounds. Against the only one, a loosely measured free energy in NiAl, r²SCAN bound the guest too strongly, by 438% of the measured size.", "clean_boundary": {"method": "r²SCAN", "crystal": "C11b", "disorientation_deg": 78.4, "energy_J_m2": 0.788, "excess_volume_A": -0.0, "work_of_separation_J_m2": 4.03, "roomiest_hole_radius_A": 1.75, "roomiest_hole_radius_in_the_bulk_A": 1.73, "repeat_in_coincidence_cells": 1, "found_by": "A search of 3,470 trials on interatomic potentials, ranked by the learned PET-MAD, varied the grains' slide, the boundary's number of atoms and its repeat, at the crystal's composition. r²SCAN relaxed the lowest candidates, and this is the lowest of those that ended soundly, or the simplest that ties with it."}, "in_the_perfect_crystal": [{"form": "in place of Si", "r²SCAN": {"site_without_the_guest": {"neighbours": "9 Si at a mean 2.88 Å and 5 Mo at a mean 2.60 Å", "Voronoi_volume_A3": 13.4}, "guest_to_neighbours_A": {"Mo": [2.45, 2.73, 2.73, 2.73, 2.73], "Si": [2.66, 2.66, 2.66, 2.66, 2.79, 3.2, 3.2, 3.2, 3.21]}, "guest_Voronoi_volume_A3": 14.3, "largest_move_of_the_host_A": 0.12, "guest_Bader_charge_e": -0.69}}], "at_the_boundary": [{"form": "in place of Si, on the plane", "such_places_per_nm2": 5.04, "r²SCAN": {"site_without_the_guest": {"neighbours": "4 Mo at a mean 2.61 Å and 10 Si at a mean 2.85 Å", "Voronoi_volume_A3": 13.5}, "guest_off_that_site_A": 0.34, "guest_to_neighbours_A": {"Mo": [2.48, 2.48, 2.94, 2.94], "Si": [2.54, 2.54, 2.78, 2.78, 2.79, 2.79]}, "guest_Voronoi_volume_A3": 14.6, "largest_move_of_the_host_A": 0.14, "guest_Bader_charge_e": -0.75, "segregation_energy_eV": -1.44}}, {"form": "in place of Si, on the plane", "such_places_per_nm2": 5.04, "r²SCAN": {"site_without_the_guest": {"neighbours": "6 Si at a mean 2.82 Å and 6 Mo at a mean 2.60 Å", "Voronoi_volume_A3": 13.4}, "guest_off_that_site_A": 0.42, "guest_to_neighbours_A": {"Mo": [2.47, 2.47, 2.86, 2.87, 2.89, 2.89], "Si": [2.47, 2.48, 2.73, 2.91, 2.92]}, "guest_Voronoi_volume_A3": 14.1, "largest_move_of_the_host_A": 0.17, "guest_Bader_charge_e": -0.76, "segregation_energy_eV": -0.93}}, {"form": "in place of Si, 2.0 Å from the plane", "such_places_per_nm2": 10.09, "r²SCAN": {"site_without_the_guest": {"neighbours": "8 Si at a mean 2.83 Å and 5 Mo at a mean 2.61 Å", "Voronoi_volume_A3": 13.3}, "guest_to_neighbours_A": {"Mo": [2.51, 2.51, 2.53, 2.79, 2.79], "Si": [2.64, 2.64, 2.72, 2.77, 2.77, 3.09, 3.21, 3.21]}, "guest_Voronoi_volume_A3": 14.1, "largest_move_of_the_host_A": 0.17, "guest_Bader_charge_e": -0.7, "segregation_energy_eV": -0.42}}, {"form": "in place of Si, 2.0 Å from the plane", "such_places_per_nm2": 10.09, "r²SCAN": {"site_without_the_guest": {"neighbours": "9 Si at a mean 2.87 Å and 5 Mo at a mean 2.61 Å", "Voronoi_volume_A3": 13.3}, "guest_to_neighbours_A": {"Mo": [2.46, 2.63, 2.74, 2.76, 2.81], "Si": [2.64, 2.66, 2.67, 2.7, 2.8, 3.16, 3.17, 3.23, 3.23]}, "guest_Voronoi_volume_A3": 14.3, "largest_move_of_the_host_A": 0.14, "guest_Bader_charge_e": -0.7, "segregation_energy_eV": -0.19}}], "lowest_form": {"segregation_energy_eV": {"r²SCAN": -1.44, "PBEsol": -1.22, "RPBE": -1.24}, "agreement": "The methods agree on the sign. In r²SCAN, PBEsol and RPBE the boundary binds the guest. They span 0.22 eV, or 15% of the largest."}, "cohesion": {"method": "The cell is parted at the weakest cut that was found for the clean boundary (others may be as weak) by 13 Å of vacuum, with a dipole correction, and relaxed. The change in the work of separation is the guest's energy on the faces less that in its lowest form at the boundary (Rice and Wang's measure), so a positive one strengthens it and a negative one embrittles it. This is ideal brittle parting, with no plasticity, and it matters only as far as the guest gathers there. r²SCAN relaxed 2 of the potential's forms on the faces.", "lab_check": "Too few measurements could be compared to pass or fail our changes to cohesion in conducting compounds. r²SCAN had the right sign for 0 of 2 guests that mechanical tests find to strengthen NiAl's boundaries, or for 2 of 2 with the guest left where the cut finds it. No other compound was checked.", "with_the_guest_in_its_lowest_form_on_or_just_under_either_face": {"form": "1.6 Å beyond the outermost plane of a face that ends in Mo and Si, with one Si site left empty 1.8 Å away", "r²SCAN": {"site_without_the_guest": {"neighbours": "5 Si at a mean 2.89 Å and 4 Mo at a mean 2.61 Å"}, "guest_off_that_site_A": 1.82, "guest_to_neighbours_A": {"Mo": [2.49, 2.49]}, "largest_move_of_the_host_A": 0.15, "guest_Bader_charge_e": -0.62, "change_in_work_function_eV": 0.13, "segregation_energy_eV": -5.73}, "change_in_work_of_separation_eV_per_guest": {"r²SCAN": -4.29, "PBEsol": -3.67, "RPBE": -4.02}, "at_this_coverage": {"r²SCAN": {"J_m2": -0.69, "percent_of_the_clean_work": -17.2}}, "agreement": "The methods agree on the sign. In r²SCAN, PBEsol and RPBE it lowers the work of separation of the boundary. They span 0.62 eV, or 14% of the largest."}, "with_the_guest_left_where_that_cut_finds_it": {"form": "1.5 Å beyond the outermost plane of a face that ends in Mo and Si, with one Si site left empty 1.8 Å away", "r²SCAN": {"site_without_the_guest": {"neighbours": "3 Mo at a mean 2.55 Å and 5 Si at a mean 2.73 Å"}, "guest_off_that_site_A": 1.84, "guest_to_neighbours_A": {"Mo": [2.47, 2.47]}, "largest_move_of_the_host_A": 0.21, "guest_Bader_charge_e": -0.62, "change_in_work_function_eV": 0.13, "segregation_energy_eV": -5.12}, "change_in_work_of_separation_eV_per_guest": {"r²SCAN": -3.68, "PBEsol": -3.1, "RPBE": -3.46}, "at_this_coverage": {"r²SCAN": {"J_m2": -0.59, "percent_of_the_clean_work": -14.8}}, "agreement": "The methods agree on the sign. In r²SCAN, PBEsol and RPBE it lowers the work of this parting, which isn't the easiest. They span 0.58 eV, or 16% of the largest."}}, "structure": {"about": "The lowest form at the boundary, relaxed in r²SCAN, in Å, from the guest outwards. The boundary is normal to z.", "cell": [[8.004, 6.192, 0.0], [-8.004, 6.192, 0.0], [0.0, 0.0, 24.246]], "atoms": "Cl 0.00 0.00 0.00; Mo -0.01 -1.37 2.07; Mo 0.01 -1.37 -2.07; Si 1.70 -1.89 0.00; Si -1.70 -1.89 0.00; Si -1.66 0.76 -2.10; Si 1.66 0.76 2.10; Si -1.68 0.76 2.10; Si 1.68 0.76 -2.10; Mo -1.66 2.43 0.00; Mo 1.66 2.43 0.00; Si -3.16 0.34 0.00; Si 3.16 0.34 0.00; Si 0.01 2.76 -1.99; Si -0.01 2.76 1.99; Mo 0.00 -3.82 0.00; Mo -3.18 -1.36 -2.03; Mo 3.18 -1.36 2.03; Mo -3.21 -1.36 2.02; Mo 3.21 -1.36 -2.02; Mo -0.01 1.13 4.06; Mo 0.01 1.13 -4.06; Si 1.59 -3.41 2.03; Si -1.59 -3.41 -2.03; Si -1.61 -3.41 2.03; Si 1.61 -3.41 -2.03; Si 0.00 4.38 0.00; Si 1.58 -0.94 4.04; Si -1.58 -0.94 -4.04; Si -1.60 -0.94 4.03; Si 1.60 -0.94 -4.04; Si -3.21 2.80 -2.03; Si 3.21 2.81 2.03; Si -3.23 2.81 2.03; Si 3.23 2.81 -2.03; Si -0.01 -3.01 4.07; Si 0.01 -3.01 -4.07; Si 4.84 -1.83 0.00; Si -4.84 -1.83 0.00; Si 4.80 0.70 2.02; Si -4.80 0.70 -2.02; Si -4.81 0.70 2.02; Si 4.81 0.70 -2.02; Mo -3.20 1.13 -4.06; Mo 3.20 1.13 4.06; Mo -3.22 1.13 4.06; Mo 3.22 1.13 -4.06; Mo -4.80 2.34 0.00; Mo 4.80 2.34 0.00; Si 1.58 3.19 4.06; Si -1.58 3.19 -4.06; Si -1.60 3.19 4.06; Si 1.61 3.19 -4.06; Mo -1.58 4.86 -2.05; Mo 1.59 4.86 2.05; Mo -1.62 4.86 2.05; Mo 1.62 4.86 -2.05; Si -0.01 -5.49 2.02; Si 0.01 -5.49 -2.02; Si 3.19 -3.01 4.07; Si -3.19 -3.01 -4.07; Si -3.21 -3.01 4.07; Si 3.21 -3.01 -4.07; Si -0.01 -0.53 6.08; Si 0.01 -0.53 -6.08; Si -4.80 -0.92 -4.04; Si 4.80 -0.92 4.04; Si -4.82 -0.92 4.04; Si 4.82 -0.92 -4.04; Si -6.40 0.33 0.00; Si 6.40 0.33 0.00; Si 1.59 1.55 6.06; Si -1.59 1.55 -6.06; Si -1.61 1.55 6.06; Si 1.61 1.55 -6.06; Si -0.01 5.27 4.04; Si 0.01 5.27 -4.04; Mo 1.59 -2.58 6.08; Mo -1.59 -2.58 -6.08; Mo -1.61 -2.58 6.08; Mo 1.61 -2.58 -6.08; Si 3.19 -0.53 6.09; Si -3.19 -0.53 -6.09; Si -3.21 -0.53 6.09; Si 3.21 -0.53 -6.09; Mo -0.01 3.61 6.07; Mo 0.01 3.61 -6.07; Si -0.01 -4.64 6.06; Si 0.01 -4.64 -6.06; Mo -6.40 1.13 -4.05; Mo 6.40 1.13 4.05; Mo -6.42 1.13 4.05; Mo 6.42 1.13 -4.05; Mo -3.19 3.61 -6.07; Mo 3.19 3.61 6.07; Mo -3.21 3.61 6.07; Mo 3.22 3.61 -6.08; Si -4.80 1.56 -6.06; Si 4.80 1.56 6.06; Si -4.82 1.56 6.06; Si 4.82 1.56 -6.06; Mo 1.59 -0.10 8.09; Mo -1.59 -0.10 -8.09; Mo -1.61 -0.10 8.09; Mo 1.61 -0.10 -8.09; Si -0.01 1.95 8.10; Si 0.01 1.95 -8.10; Si -0.01 -2.16 8.07; Si 0.01 -2.16 -8.07; Si 6.39 -0.53 6.08; Si -6.39 -0.53 -6.08; Si -6.42 -0.53 6.08; Si 6.42 -0.53 -6.08; Si 3.19 1.95 8.10; Si -3.19 1.95 -8.10; Si -3.21 1.95 8.10; Si 3.21 1.95 -8.10; Si 3.19 -2.16 8.08; Si -3.19 -2.16 -8.08; Si -3.21 -2.16 8.08; Si 3.21 -2.16 -8.08; Si 1.59 4.03 8.07; Si -1.59 4.03 -8.08; Si -1.61 4.03 8.07; Si 1.61 4.03 -8.08; Si 1.59 -4.25 8.10; Si -1.59 -4.25 -8.10; Si -1.61 -4.25 8.10; Si 1.61 -4.25 -8.10; Mo 4.79 -0.10 8.09; Mo -4.79 -0.10 -8.09; Mo -4.81 -0.10 8.09; Mo 4.81 -0.10 -8.09; Si -0.01 0.31 10.11; Si 0.01 0.31 -10.11; Mo -0.01 6.09 8.09; Mo 0.01 6.09 -8.09; Si 1.59 -1.77 10.11; Si -1.59 -1.77 -10.11; Si -1.61 -1.77 10.11; Si 1.61 -1.77 -10.11; Mo 1.58 2.37 10.11; Mo -1.58 2.37 -10.11; Mo -1.62 2.37 10.11; Mo 1.62 2.37 -10.11; Si 3.19 0.31 10.11; Si -3.19 0.31 -10.11; Si -3.21 0.31 10.11; Si 3.21 0.31 -10.11; Mo -0.02 -3.82 10.11; Mo 0.02 -3.82 -10.11; Si -0.01 4.42 10.11; Si 0.01 4.42 -10.11; Si 4.79 -1.77 10.11; Si -4.79 -1.77 -10.11; Si -4.81 -1.77 10.11; Si 4.81 -1.77 -10.11; Mo 4.78 2.37 10.11; Mo -4.78 2.37 -10.11; Mo -4.82 2.37 10.11; Mo 4.82 2.37 -10.11; Si 6.39 0.31 10.11; Si -6.39 0.31 -10.11; Si -6.41 0.31 10.11; Si 6.42 0.31 -10.11; Mo 0.00 -1.34 12.12; Si -1.60 0.68 12.12; Si 1.60 0.68 12.12; Si 0.00 2.84 12.12; Mo 3.20 -1.34 12.12; Mo -3.20 -1.34 12.12; Si -1.60 -3.35 12.12; Si 1.60 -3.35 12.12; Si 3.20 2.84 12.12; Si -3.20 2.84 12.12; Si 4.80 0.68 12.12; Si -4.80 0.68 12.12; Mo -1.60 4.85 12.12; Mo 1.60 4.85 12.12; Si 0.00 -5.51 12.12"}, "run_times": ["relaxations with the learned potential PET-MAD, which propose the guest's sites, 3 runs (81 to 180 atoms): 35 to 199 s each on 16 vCPUs (AMD EPYC, Intel Xeon).", "r²SCAN relaxation, 13 runs (81 to 180 atoms): 65 to 804 s each on 8 vCPUs (AMD EPYC, AMD EPYC 9755, Intel Xeon).", "r²SCAN single point, with a search for lower electronic states, in the DFT code, 4 runs (81 atoms): 231 to 364 s each on 8 vCPUs (AMD EPYC).", "PBEsol stresses of the perfect crystal, for its lattice, in the DFT code (3 atoms): 20 s on 16 vCPUs (AMD EPYC).", "PBEsol single point, with a search for lower electronic states, in the DFT code, 4 runs (81 atoms): 127 to 183 s each on 8 vCPUs (AMD EPYC).", "RPBE stresses of the perfect crystal, for its lattice, in the DFT code (3 atoms): 19 s on 16 vCPUs (AMD EPYC).", "RPBE single point, with a search for lower electronic states, in the DFT code, 4 runs (81 atoms): 148 to 352 s each on 8 vCPUs (AMD EPYC, Intel Xeon).", "r²SCAN single point, with a search for lower electronic states, in the DFT code, 2 runs (180 atoms): 28 to 52 s each on one H200.", "r²SCAN single point, with a search for lower electronic states, in the DFT code, 6 runs (180 atoms): 486 to 5,065 s each on 16 vCPUs (AMD EPYC, Intel Xeon).", "PBEsol single point, with a search for lower electronic states, in the DFT code, 3 runs (180 atoms): 427 to 1,009 s each on 16 vCPUs (AMD EPYC, Intel Xeon).", "PBEsol single point, with a search for lower electronic states, in the DFT code, 2 runs (180 atoms): 24 to 27 s each on one H200.", "RPBE single point, with a search for lower electronic states, in the DFT code, 3 runs (180 atoms): 439 to 1,604 s each on 16 vCPUs (AMD EPYC, Intel Xeon).", "RPBE single point, with a search for lower electronic states, in the DFT code, 2 runs (180 atoms): 17 to 27 s each on one H200.", "rev-vdW-DF2 stresses of the perfect crystal, for its lattice, in the DFT code (3 atoms): 36 s on 16 vCPUs (Intel Xeon).", "rev-vdW-DF2 single point, with a search for lower electronic states, in the DFT code, 2 runs (81 atoms): 102 to 119 s each on 8 vCPUs (AMD EPYC).", "r²SCAN relaxation (432 atoms): 22 s on one H100.", "r²SCAN single point, with a search for lower electronic states, in the DFT code, 2 runs (432 atoms): 69 to 87 s each on one H100.", "PBEsol single point, with a search for lower electronic states, in the DFT code, 2 runs (432 atoms): 21 to 34 s each on one H100.", "RPBE single point, with a search for lower electronic states, in the DFT code, 2 runs (432 atoms): 23 to 35 s each on one H100.", "rev-vdW-DF2 single point, with a search for lower electronic states, in the DFT code, 2 runs (432 atoms): 25 to 34 s each on one H100."]}